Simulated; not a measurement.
{"material": "amorphous SiO₂/largely crystalline HfO₂ with an oxide layer of 50% Pm and 50% Zr, at 3.6×10¹⁴ cations/cm²", "family": "thinner and thicker dipole layers between amorphous silica and largely crystalline hafnia", "design": {"dopant": "Pm", "codopant": "Zr", "share": 50, "cations": 4}, "added_cations_1e14_per_cm2": {"Pm": 1.81, "Zr": 1.81}, "method": "Learned potentials made this structure. NEP89 quenched the two films, and PET-MAD relaxed them, and then, with every mass set to 25 u, melted the middle of the stack at 5000 K, held it at 3200 K for 4.5 ps, cooled it to 1400 K in 9 ps and then to 100 K, and relaxed it. r²SCAN in our DFT code at 500 eV (PAW, Γ point, dipole correction) then relaxed it for up to 12 steps, towards 0.12 eV/Å. Atoms tagged 0 stayed where the potentials put them, and those tagged 2 moved as one body. The undoped stacks' and crystalline oxides' values were calculated beforehand in our DFT code, with the same PAW files. A threshold shift is the vacuum step of a blank, which is the same stack with a layer of HfO₂, less this stack's. The learned potential is poor for open 4f shells, so it melted La in place of Pm, and only the DFT relaxation tells the two apart. There Pm is trivalent, with its 4f electrons held in the core, so their levels are left out of the gap. The blank's layer has as many cations as this one. What HSE06 adds to the blank is taken from a blank with eight. No cell was tested for whether bonds still join the silica to the hafnia.", "check_against_measurements": "At this dose the method failed its check. With La, Al and Y, mean shifts from the blank were 0.165 V off, where predicting no shift gives 0.166, though the three came out in the measured order. From the stack with no layer, which wasn't the check's zero, they were 0.05 V off. The measured values were interpolated or scaled from other doses, and the other elements and quantities are unchecked at this one. No measured shift was compared for Pm. No measured shift was compared for Zr.", "limits": "There is no silicon channel, gate metal or fixed charge, and the layer was put at the interface by hand. The potentials have no explicit long-range electrostatics. PET-MAD's energies favour large dipoles more than r²SCAN's do, so it probably exaggerates differences between layers. The slab's free faces can set its gap. The melt's height is fixed by an assumed volume for each oxide, which the added thickness mostly repeats.", "note": "This is one small glass. Its step scatters from glass to glass by 0.6 to 1.2 V, depending on the layer, so only the mean of many is a prediction. A state's shares are as our DFT code divides it among the atoms, and another division would give other shares.", "caution": "Some of these results are doubtful; see the notes after them.", "zero_of_the_shifts": "The blank only adds HfO₂ to HfO₂, which should shift nothing, yet its vacuum step lies 0.21 ± 0.05 V from that of the stack with no layer, for an unknown cause. So the zero of these shifts is unsure by about that much, and those from the blank were mostly more negative than the measured ones.", "threshold_shift_of_all_cells_V": {"mean": -0.258, "standard_error": 0.069, "cells": 127, "mean_from_the_stack_with_no_layer": -0.045}, "r2SCAN": {"vacuum_step_hafnia_less_silica_eV": -0.978, "slab_gap_eV": 4.129, "highest_filled_state_shares": {"O": 0.95, "Si": 0.0, "Hf": 0.04, "Pm": 0.0, "Zr": 0.0}, "lowest_empty_state_shares": {"O": 0.43, "Si": 0.01, "Hf": 0.45, "Pm": 0.08, "Zr": 0.02}, "threshold_shift_V": 0.464, "largest_force_left_eV_per_angstrom": 0.067, "dopants": {"Pm": {"effective_coordination_number": 6.36, "oxygen_bond_angstrom": 2.431, "share_of_its_oxygens_on_Si": 0.23, "share_of_its_oxygens_on_Hf": 0.92}, "Zr": {"effective_coordination_number": 5.19, "oxygen_bond_angstrom": 2.07, "share_of_its_oxygens_on_Si": 0.3, "share_of_its_oxygens_on_Hf": 0.6}}, "Si_O_Si_bridges": 43, "oxygens_on_one_Si": 10, "O_O_bonds": 0}, "structure_from_the_learned_potentials": {"cell_angstrom": [10.5, 10.5, 28.0], "elements": "O O O Si O O Si O O Si Si Si O O Si Si O Si O Si O Si Si Si O O Si O Si O O O Si Si O O Si O O Si O O Si O O O O O O O O O O Si O Si Si O O Si O O O O O O O O Si O O O O Hf Hf O O O O O O O O Hf Hf O O Hf O O O Hf O O O O Hf Hf O O O O Hf O Hf O O O Hf O Hf Hf O O O O O Hf Hf Hf O O O Hf Hf O O Hf O Hf O O O Hf O Hf O O O O Hf O Hf O Pm O Pm O O Zr O O O O Zr", "tags": "01101111001111000100001000001101110101111011110100001100111001111000101021211221222121121211111111222211122221221211122112212211122222112112221111111111111", "positions_angstrom": [[9.99, 1.163, 5.541], [6.766, 1.281, 11.054], [5.338, 3.311, 12.007], [6.334, 0.602, 7.331], [10.231, 8.215, 9.473], [10.141, 2.714, 15.129], [10.223, 1.106, 15.42], [0.631, 9.366, 11.504], [8.33, 4.993, 8.033], [7.31, 4.896, 9.298], [0.011, 1.725, 9.419], [4.31, 8.539, 10.101], [8.425, 9.638, 10.829], [0.47, 2.778, 10.536], [10.016, 8.405, 7.922], [2.273, 7.023, 7.151], [2.165, 5.665, 6.253], [7.915, 6.562, 11.78], [5.89, 4.426, 8.617], [10.462, 2.546, 6.33], [2.137, 4.033, 8.322], [7.879, 7.685, 6.108], [3.453, 7.056, 12.69], [8.198, 4.75, 6.417], [9.816, 9.944, 7.421], [5.176, 10.099, 6.779], [4.969, 8.501, 7.001], [7.59, 0.715, 6.312], [6.885, 2.822, 11.59], [7.421, 6.212, 10.242], [8.616, 7.689, 7.545], [3.993, 5.501, 12.808], [1.068, 3.834, 11.583], [9.768, 8.699, 10.93], [2.608, 6.528, 8.676], [7.554, 3.711, 10.417], [9.007, 10.452, 6.096], [2.611, 3.333, 12.08], [3.849, 4.692, 10.259], [7.752, 0.418, 10.08], [2.493, 0.619, 11.829], [3.49, 7.952, 6.556], [5.848, 8.733, 12.652], [9.301, 7.406, 11.757], [8.986, 1.372, 9.741], [2.006, 7.207, 13.366], [8.546, 9.016, 5.344], [0.169, 3.953, 12.882], [6.987, 0.029, 8.696], [0.841, 7.789, 7.2], [8.214, 6.169, 5.574], [1.482, 3.083, 5.969], [3.705, 7.354, 11.084], [3.99, 4.223, 11.802], [6.249, 7.796, 6.263], [5.566, 3.624, 7.218], [2.488, 5.134, 9.482], [6.745, 7.428, 12.448], [1.031, 0.49, 9.526], [2.477, 4.132, 6.737], [10.492, 2.224, 7.913], [6.649, 9.672, 13.725], [5.406, 9.24, 11.141], [2.995, 9.458, 9.871], [0.692, 7.563, 17.221], [5.664, 2.043, 7.531], [4.088, 3.887, 6.59], [4.992, 8.235, 8.59], [1.811, 10.211, 10.708], [6.736, 4.058, 6.17], [1.357, 5.163, 10.661], [9.41, 3.754, 5.987], [3.594, 0.417, 20.642], [0.172, 4.091, 18.81], [2.182, 5.674, 21.127], [8.709, 0.438, 15.418], [0.248, 0.943, 16.954], [8.803, 2.175, 22.607], [8.805, 9.171, 22.608], [2.07, 5.545, 19.038], [1.067, 0.424, 20.842], [6.318, 3.926, 20.842], [0.745, 9.175, 22.654], [6.225, 7.475, 17.943], [10.098, 0.424, 22.234], [0.868, 0.503, 14.447], [2.177, 9.105, 18.981], [2.183, 9.174, 21.128], [10.004, 9.767, 18.673], [8.804, 5.676, 22.609], [8.236, 7.908, 17.174], [7.196, 3.83, 17.72], [9.158, 3.236, 17.768], [5.227, 3.182, 17.774], [7.032, 5.628, 18.611], [1.64, 3.659, 17.4], [2.766, 7.336, 17.803], [7.928, 8.972, 15.407], [8.846, 7.418, 20.65], [3.553, 9.172, 22.6], [8.846, 0.419, 20.651], [0.744, 2.175, 22.655], [1.366, 4.135, 15.498], [4.491, 8.576, 17.799], [0.912, 7.275, 15.121], [6.319, 0.426, 20.842], [3.593, 3.921, 20.644], [1.065, 3.924, 20.839], [4.846, 7.424, 22.229], [2.704, 8.306, 15.889], [7.434, 9.175, 21.135], [2.181, 2.175, 21.127], [6.862, 9.09, 19.04], [5.992, 2.174, 22.655], [2.208, 5.836, 15.98], [9.823, 5.798, 18.818], [6.107, 0.114, 16.392], [4.846, 0.423, 22.228], [10.098, 3.923, 22.233], [8.932, 4.149, 14.113], [6.102, 7.972, 15.909], [1.068, 7.423, 20.841], [6.319, 7.426, 20.844], [3.524, 4.088, 18.445], [4.846, 3.924, 22.228], [5.993, 5.674, 22.656], [7.347, 1.976, 18.948], [9.244, 1.122, 18.582], [0.236, 2.033, 19.353], [7.433, 2.175, 21.134], [3.551, 2.172, 22.598], [3.553, 5.675, 22.599], [0.746, 5.673, 22.654], [10.098, 7.423, 22.233], [4.355, 5.963, 17.95], [9.701, 7.769, 18.499], [3.595, 7.42, 20.642], [3.3, 0.301, 17.055], [9.601, 8.22, 14.793], [8.843, 3.922, 20.651], [7.434, 5.675, 21.136], [5.993, 9.176, 22.655], [1.778, 0.466, 18.278], [7.702, 2.725, 13.006], [5.232, 0.52, 18.573], [2.739, 2.983, 14.709], [6.327, 1.612, 14.736], [10.279, 5.447, 15.036], [4.465, 8.185, 13.432], [4.419, 9.32, 15.744], [7.434, 3.739, 15.676], [2.804, 2.109, 19.047], [4.18, 0.432, 14.373], [8.124, 5.342, 12.784], [2.537, 1.295, 13.695]]}, "structure_after_r2SCAN": {"cell_angstrom": [10.5, 10.5, 28.0], "elements": "O O O Si O O Si O O Si Si Si O O Si Si O Si O Si O Si Si Si O O Si O Si O O O Si Si O O Si O O Si O O Si O O O O O O O O O O Si O Si Si O O Si O O O O O O O O Si O O O O Hf Hf O O O O O O O O Hf Hf O O Hf O O O Hf O O O O Hf Hf O O O O Hf O Hf O O O Hf O Hf Hf O O O O O Hf Hf Hf O O O Hf Hf O O Hf O Hf O O O Hf O Hf O O O O Hf O Hf O Pm O Pm O O Zr O O O O Zr", "tags": "01101111001111000100001000001101110101111011110100001100111001111000101021211221222121121211111111222211122221221211122112212211122222112112221111111111111", "positions_angstrom": [[9.99, 1.163, 5.541], [6.735, 1.273, 11.006], [5.394, 3.314, 11.976], [6.334, 0.602, 7.331], [10.223, 8.217, 9.471], [10.069, 2.73, 14.879], [10.168, 1.116, 15.057], [0.604, 9.406, 11.474], [8.33, 4.993, 8.033], [7.31, 4.896, 9.298], [-0.001, 1.734, 9.422], [4.26, 8.513, 10.04], [8.395, 9.618, 10.825], [0.404, 2.787, 10.571], [10.016, 8.405, 7.922], [2.273, 7.023, 7.151], [2.165, 5.665, 6.253], [7.896, 6.564, 11.726], [5.89, 4.426, 8.617], [10.462, 2.546, 6.33], [2.137, 4.033, 8.322], [7.879, 7.685, 6.108], [3.416, 7.01, 12.572], [8.198, 4.75, 6.417], [9.816, 9.944, 7.421], [5.176, 10.099, 6.779], [4.969, 8.501, 7.001], [7.59, 0.715, 6.312], [6.92, 2.806, 11.529], [7.406, 6.231, 10.192], [8.616, 7.689, 7.545], [3.965, 5.461, 12.75], [1.147, 3.827, 11.536], [9.752, 8.702, 10.927], [2.608, 6.528, 8.676], [7.594, 3.698, 10.371], [9.007, 10.452, 6.096], [2.692, 3.238, 11.907], [3.907, 4.69, 10.199], [7.747, 0.403, 10.072], [2.616, 0.562, 11.66], [3.49, 7.952, 6.556], [5.798, 8.72, 12.521], [9.288, 7.396, 11.739], [8.983, 1.353, 9.742], [1.928, 7.172, 13.118], [8.546, 9.016, 5.344], [0.428, 4.054, 12.929], [6.987, 0.029, 8.696], [0.841, 7.789, 7.2], [8.214, 6.169, 5.574], [1.482, 3.083, 5.969], [3.748, 7.28, 10.988], [4.041, 4.196, 11.732], [6.249, 7.796, 6.263], [5.566, 3.624, 7.218], [2.53, 5.131, 9.459], [6.694, 7.408, 12.368], [1.031, 0.513, 9.486], [2.477, 4.132, 6.737], [10.492, 2.224, 7.913], [6.613, 9.7, 13.525], [5.336, 9.266, 11.05], [2.895, 9.334, 9.764], [0.619, 7.467, 16.886], [5.664, 2.043, 7.531], [4.088, 3.887, 6.59], [4.992, 8.235, 8.59], [1.798, 10.176, 10.628], [6.736, 4.058, 6.17], [1.409, 5.158, 10.633], [9.41, 3.754, 5.987], [3.478, 0.325, 20.166], [0.068, 3.928, 18.321], [2.065, 5.582, 20.65], [8.627, 0.507, 15.138], [0.237, 0.812, 16.548], [8.686, 2.083, 22.13], [8.688, 9.079, 22.131], [2.022, 5.471, 18.57], [0.95, 0.332, 20.365], [6.201, 3.833, 20.366], [0.628, 9.083, 22.177], [6.085, 7.34, 17.587], [9.982, 0.331, 21.758], [0.808, 0.608, 14.027], [2.045, 9.035, 18.53], [2.066, 9.082, 20.651], [9.744, 9.611, 18.172], [8.687, 5.583, 22.133], [8.089, 7.654, 16.818], [7.059, 3.728, 17.456], [9.008, 3.118, 17.341], [5.121, 3.058, 17.373], [6.949, 5.527, 18.339], [1.519, 3.602, 16.91], [2.694, 7.243, 17.418], [7.794, 8.992, 15.239], [8.73, 7.326, 20.173], [3.436, 9.08, 22.124], [8.73, 0.327, 20.174], [0.628, 2.083, 22.178], [1.354, 4.205, 15.006], [4.402, 8.524, 17.447], [0.761, 7.325, 14.841], [6.202, 0.334, 20.365], [3.477, 3.829, 20.167], [0.949, 3.832, 20.362], [4.73, 7.332, 21.752], [2.583, 8.344, 15.547], [7.318, 9.083, 20.658], [2.064, 2.083, 20.65], [6.744, 9.03, 18.594], [5.876, 2.082, 22.179], [2.192, 5.85, 15.623], [9.751, 5.643, 18.426], [6.216, -0.024, 16.114], [4.729, 0.331, 21.751], [9.982, 3.831, 21.756], [8.797, 4.163, 14.1], [5.991, 7.908, 15.57], [0.951, 7.331, 20.364], [6.203, 7.333, 20.367], [3.409, 3.982, 17.962], [4.73, 3.832, 21.751], [5.876, 5.582, 22.179], [7.206, 1.837, 18.506], [9.113, 0.977, 18.108], [0.091, 1.907, 18.896], [7.316, 2.083, 20.657], [3.435, 2.08, 22.121], [3.437, 5.583, 22.122], [0.63, 5.581, 22.177], [9.982, 7.331, 21.756], [4.334, 5.902, 17.532], [9.579, 7.594, 18.111], [3.479, 7.328, 20.166], [3.326, 0.281, 16.702], [9.53, 8.36, 14.577], [8.727, 3.83, 20.174], [7.317, 5.583, 20.659], [5.876, 9.084, 22.178], [1.747, 0.406, 17.849], [7.768, 2.661, 12.909], [5.228, 0.351, 18.174], [2.826, 3.009, 14.482], [6.353, 1.515, 14.493], [10.131, 5.511, 14.878], [4.406, 8.175, 13.3], [4.336, 9.264, 15.429], [7.26, 3.708, 15.415], [2.655, 2.091, 18.599], [4.261, 0.468, 14.132], [8.079, 5.293, 12.66], [2.601, 1.332, 13.484]]}, "notes_on_the_results": {"known_limit": "Where our DFT code holds a lanthanide's 4f shell in the core, it uses pslibrary's PAW files with an added f projector. That projector was set by agreement with VASP, so a repeat in VASP isn't wholly independent. "}, "run_times": ["melt and quench of 2 cells with the learned potential PET-MAD, 64 runs (155 atoms): 2,363 to 4,359 s each on 4 vCPUs (AMD EPYC, Intel Xeon).", "r²SCAN relaxation in our DFT code, 127 runs (155 atoms): 109 to 729 s each on 16 vCPUs (AMD EPYC, Intel Xeon).", "HSE06 single point in our DFT code, 4 runs (155 atoms): 402 to 594 s each on 16 vCPUs (AMD EPYC)."]}